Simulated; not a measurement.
{"formula": "NaMgSbS3", "space_group": "P2_1/m", "property": "relaxed structure and formation energy", "method": {"name": "r²SCAN+rVV10", "program": "dft"}, "notes": ["A learned potential took the relaxation's first steps, and DFT finished it. No distortion of lower symmetry was looked for, except any that an order of spins or orbitals brings, so the crystal may be unstable against one.", "The values with spin–orbit coupling rest on a further run, with no atom moved. All the others leave it out.", "The hull is built from a list of measured and predicted phases of these elements, in the same method. Most of those were relaxed by a learned potential and then loosely by DFT, which in a few left the potential's cell as it was.", "A label such as S1 counts that element's sites, in the structure's order.", "The formation energy is relative to bcc Na, hcp Mg, rhombohedral Sb and orthorhombic S₈.", "Our list of phases has no other structure of this formula, so none was compared.", "The gap in r²SCAN+rVV10 is typically 20 to 30% too narrow, by our tests.", "With spin–orbit coupling a gap in r²SCAN+rVV10 is usually too narrow, so it needn't be nearer the real one than the gap without."], "caution": "Some of these results are doubtful; see the notes after them.", "values": {"formation_energy_eV_per_atom": -1.05, "energy_above_hull_meV_per_atom": 58, "cohesive_energy_eV_per_atom": 3.55, "band_gap_eV": 1.6, "gap_is_direct": false, "least_direct_gap_eV": 1.72, "density_g_per_cm3": 3.54, "volume_Å3_per_atom": 20.76, "magnetic_order": "none", "formation_energy_with_spin_orbit_eV_per_atom": -1.045, "band_gap_with_spin_orbit_eV": 1.5, "least_direct_gap_with_spin_orbit_eV": 1.62, "dimensions_of_bonding": 3, "is_polar": false, "nearest_neighbours_Å": {"Mg–S": 2.59, "Sb–S": 2.62, "Na–S": 2.75}, "neighbours": {"Na": "6 S at 2.75 to 2.91 Å [NaS₆ octahedron, angles 82 to 97°]", "Mg": "6 S at 2.59 to 2.82 Å [MgS₆ octahedron, angles 85 to 95°]", "Sb": "6 S at 2.62 to 2.99 Å [SbS₆ octahedron, uneven bonds, angles 84 to 95°]", "S1": "3 Mg (1 at 2.59 and 2 at 2.64 Å), 1 Na at 2.75 Å and 2 Sb at 2.85 Å", "S2": "3 Sb (2 at 2.65 and 1 at 2.99 Å) and 3 Na (1 at 2.77 and 2 at 2.91 Å)", "S3": "3 Mg (2 at 2.60 and 1 at 2.82 Å), 1 Sb at 2.62 Å and 2 Na at 2.86 Å"}, "shortest_distances_of_other_pairs_Å": {"Mg–Sb": 3.75, "Mg–Mg": 3.77, "Na–Sb": 3.81, "Na–Mg": 3.82, "Na–Na": 3.83, "Sb–Sb": 3.83}, "lowest_mixture_of_other_formulas": [{"formula": "NaSbS2", "space_group": "C2/c", "share_of_atoms": 0.667, "formation_energy_eV_per_atom": -0.813, "structure_is_from": "the Materials Project"}, {"formula": "MgS", "space_group": "Fm-3m", "share_of_atoms": 0.333, "formation_energy_eV_per_atom": -1.699, "structure_is_from": "the Materials Project"}], "energy_above_that_mixture_meV_per_atom": 58}, "structure": {"cell": {"a": 6.761, "b": 3.832, "c": 9.616, "beta": 90.7}, "sites": [["Na", "2e", 0.0887, 0.25, 0.1794], ["Mg", "2e", 0.7404, 0.25, 0.4978], ["Sb", "2e", 0.3977, 0.25, 0.8244], ["S", "2e", 0.4166, 0.25, 0.3508], ["S", "2e", 0.7482, 0.25, 1.0165], ["S", "2e", 1.1021, 0.25, 0.6463]], "relaxed_in": "r²SCAN+rVV10", "before_relaxation": {"source": "a calculated one from the Alexandria database", "space_group": "P2_1/m", "cell": {"a": 8.078, "b": 3.955, "c": 10.65, "beta": 97.04}, "sites": [["Na", "2e", 0.2491, 0.25, 0.2471], ["Mg", "2e", 0.8883, 0.25, 0.4087], ["Sb", "2e", 0.3587, 0.25, 0.8634], ["S", "2e", 0.6018, 0.25, 0.3005], ["S", "2e", 0.6592, 0.25, 0.935], ["S", "2e", 0.9501, 0.25, 0.6432]]}}, "notes_on_the_results": {"notes": ["The crystal's relaxation moved far from the starting structure.", "Through its 6 S, Na shares edges with 4 Na, 3 Mg and 5 Sb, and corners with 3 Mg and 3 Sb. Through its 6 S, Mg shares edges with 3 Na, 6 Mg and 3 Sb, and corners with 3 Na and 3 Sb. Through its 6 S, Sb shares edges with 5 Na, 3 Mg and 4 Sb, and corners with 3 Na and 3 Mg.", "No moments survive from a start with parallel spins.", "The band gap is indirect, from a point near k = (0.5, 0.11, 0) to the zone-boundary point k = (0, 0, 0.5). The least direct gap lies at the zone-boundary point k = (0, 0, 0.5). Here k is in the reciprocal axes of the conventional cell."], "on_the_method": {"known_error": "On compounds with a large volume per atom in our tests, it missed measured formation enthalpies by 0.06 eV per atom and volumes by 1.7% on average. Its competing phases and elements may have used any of our builds. Put on one zero, their energies agreed within 0.13 meV per atom in nine of ten, but about one magnetic run in fifty ended in another state."}}, "run_times": {"relaxation_and_ground_state": ["The learned potential PET-MAD, first guess at the structure, which DFT may not use (12 atoms): 13 s on 4 vCPUs (AMD EPYC).", "r²SCAN+rVV10 single point, 2 runs (12 atoms): 20 s (30 k-points, spin-polarised) and 21 s (24 k-points) on 4 vCPUs (Intel Xeon).", "r²SCAN+rVV10 single point (12 atoms, 144 k-points): 6 s on 16 vCPUs (Intel Xeon).", "r²SCAN+rVV10 relaxation, 2 runs (12 atoms): 12 s (36 k-points, 7 steps) and 20 s (30 k-points, 23 steps) on 16 vCPUs (Intel Xeon).", "r²SCAN+rVV10 single point with band energies, 2 runs (12 atoms, 36 k-points): 7 s (bands at 41 k-points) and 10 s (bands at 96 k-points) on 16 vCPUs (Intel Xeon).", "r²SCAN+rVV10+SOC single point with band energies, 2 runs (12 atoms, 24 k-points): 10 s (bands at 13 k-points) and 33 s (with a search for the band edges over many further k-points) on 16 vCPUs (Intel Xeon).", "Together these used 30 vCPU-minutes."]}}